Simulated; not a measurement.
{"material": "amorphous B₅₆N₄₄ at 3.434 g/cm³", "family": "covalent amorphous films", "design": {"base": "B", "second": "N", "second_percent": 44, "third": null, "third_percent": 0, "fourth": null, "fourth_percent": 0, "packing": 99}, "nominal_atomic_percent": {"B": 56.0, "N": 44.0}, "method": "One cell of this glass, which learned potentials quenched from the melt and DFT then relaxed. One cell's values scatter about the glass's. Springs hindered gas molecules from forming while it was hot, and where there is Si they also hinder any O from bonding to C or H. The density is an input. So fast a quench leaves far more dangling bonds than a real film has, and the composition may really crystallise or unmix. VASP then calculated the cells in r²SCAN+rVV10 at one k-point, without spin. A cell counts as relaxed if no force is over 0.15 eV/Å. A learned potential proposes how the ions follow a strain or a field, and directions in which it slides are pinned. That can leave one cell's modulus a fifth too high. The moduli are Voigt's averages, an upper bound. Neighbours are counted within 0.4 Å of the sum of their covalent radii but not across four-membered rings, and their means are over the atoms other than hydrogen. The mean bond length averages each kind of bond's median, and leaves out bonds to hydrogen. The formation energy is from the elements' crystals and molecules, whose runs had their own cutoff and k-meshes, with no correction. The electrons' responses are plain r²SCAN's. The spectrum is of independent electrons on a finer mesh, with the empty bands raised by HSE06's shift. The index is at 633 nm, from ε∞ in a finite field, with that spectrum's dispersion. A defect's absorption can pull a cell's index below √ε∞.", "check_against_measurements": {"summary": "Against measurements on deposited films, at their measured densities, this method's mean error, and its root-mean-square error in a change, were: Young's modulus 15% high and 31% (9 cases, and 4 with no value); index 31% high and 76% (10 cases, and 7 with no value); dielectric constant κ 4% low and 23% (13 cases, and 1 with no value). Over amorphous materials of all sorts, they were 1% high and 2% for 50 bond lengths, and 1% high and 13% for 53 coordination numbers. The index did no better than predicting no change. No formation energy or thermal conductivity was compared.", "properties": {"Young's modulus": {"bar": "missed, with an error in a change of 31%, against a bar of 22% and 143% for predicting no change", "least_change_taken_as_resolved": "37%"}, "dielectric constant κ": {"bar": "missed, with an error in a change of 23%, against a bar of 15% and 40% for predicting no change", "least_change_taken_as_resolved": "27%"}, "mean bond length": {"bar": "missed, with an error in a change of 2.7% among films, against a bar of 2% and 22% for predicting no change", "least_change_taken_as_resolved": "4%"}, "mean coordination number": {"bar": "missed, with an error in a change of 13% (15% among films), against a bar of 10% and 69% for predicting no change", "least_change_taken_as_resolved": "17%"}}, "failed": {"refractive index": "an error in a change of 76%, against a bar of 3.5% and 18% for predicting no change"}}, "atoms_in_the_cell": {"B": 56, "N": 44}, "density_g_per_cm3": 3.434, "youngs_modulus_gpa": 709.492, "mean_coordination": 4.18, "mean_bond_length_angstrom": 1.566, "formation_energy_ev_per_atom": -0.67, "pressure_gpa": 31.861, "static_dielectric_constant": 9.543, "refractive_index": 2.525, "bulk_modulus_gpa": 415.862, "shear_modulus_gpa": 291.815, "electronic_dielectric_constant": 5.69, "hse06_gap_between_levels_at_gamma_ev": 2.035, "failures": [], "structure_from_the_learned_potential": {"cubic_cell_side_angstrom": 8.391, "positions_angstrom": {"B": [[6.368, 8.179, 8.009], [2.457, 1.439, 5.723], [0.34, 0.379, 6.866], [0.68, 6.221, 7.21], [5.255, 7.61, 3.952], [0.243, 7.968, 0.715], [1.104, 0.723, 3.53], [7.263, 4.641, 5.898], [0.234, 4.538, 3.99], [6.448, 5.474, 3.773], [4.289, 5.927, 2.484], [5.904, 1.411, 3.08], [3.483, 2.892, 6.012], [1.065, 7.046, 5.119], [3.769, 2.958, 7.614], [1.956, 5.403, 3.427], [3.661, 4.444, 0.423], [0.339, 2.473, 5.52], [4.748, 1.894, 8.359], [3.813, 6.79, 4.628], [0.09, 3.756, 7.824], [2.724, 0.205, 8.091], [0.075, 6.9, 2.948], [4.435, 3.435, 2.805], [6.539, 1.717, 6.561], [2.181, 2.492, 7.144], [1.747, 4.588, 5.908], [2.457, 1.178, 1.496], [5.295, 5.529, 6.893], [6.733, 2.638, 4.314], [5.192, 3.466, 5.605], [7.473, 0.313, 4.732], [1.126, 5.737, 1.059], [3.647, 1.062, 3.545], [0.923, 3.233, 1.831], [8.156, 1.016, 2.559], [5.472, 4.135, 3.999], [4.549, 8.351, 1.573], [3.95, 4.748, 4.744], [3.093, 6.543, 6.538], [6.82, 3.15, 1.751], [4.661, 0.12, 6.499], [4.244, 1.507, 5.326], [7.954, 1.964, 0.189], [2.58, 3.274, 0.214], [6.84, 6.946, 5.841], [3.482, 0.118, 5.159], [7.555, 4.683, 1.764], [6.461, 6.942, 1.731], [2.166, 5.012, 0.084], [6.644, 3.096, 7.576], [5.498, 4.639, 0.782], [2.339, 7.516, 1.989], [2.249, 3.024, 3.979], [4.378, 6.868, 0.262], [7.344, 5.976, 8.1]], "N": [[8.035, 5.033, 7.141], [1.153, 5.491, 4.788], [5.663, 6.52, 2.976], [8.034, 2.201, 1.628], [7.828, 3.526, 4.871], [6.909, 5.784, 5.13], [0.27, 6.604, 0.184], [6.685, 5.563, 0.973], [5.716, 2.108, 5.347], [3.807, 0.978, 0.778], [1.356, 3.902, 3.162], [0.338, 7.851, 4.128], [2.817, 3.879, 5.151], [5.577, 0.875, 7.381], [6.015, 4.174, 6.622], [7.911, 0.514, 8.176], [7.803, 5.394, 3.066], [5.835, 2.873, 2.928], [6.436, 6.814, 7.242], [3.703, 7.033, 1.618], [4.914, 0.429, 2.974], [1.741, 8.318, 0.83], [0.463, 4.313, 0.923], [5.622, 7.715, 0.796], [2.441, 0.405, 2.894], [3.47, 2.523, 3.299], [1.875, 0.992, 7.071], [4.273, 5.83, 5.827], [4.369, 4.533, 1.804], [3.706, 7.573, 7.472], [7.905, 1.231, 5.94], [4.615, 5.439, 8.203], [1.416, 6.393, 2.405], [1.463, 1.852, 4.643], [0.35, 7.348, 6.362], [2.054, 5.56, 7.065], [5.895, 3.094, 0.5], [1.044, 3.316, 6.627], [3.413, 5.707, 3.655], [6.175, 8.001, 5.098], [7.184, 1.292, 3.666], [7.775, 7.832, 1.98], [2.032, 2.531, 1.247], [2.584, 7.358, 5.334]]}}, "structure_relaxed_by_dft": {"cubic_cell_side_angstrom": 8.391, "positions_angstrom": {"B": [[6.346, 8.188, 7.976], [2.439, 1.418, 5.745], [0.282, 0.375, 6.852], [0.645, 6.214, 7.201], [5.347, 7.661, 3.96], [0.218, 7.978, 0.704], [1.147, 0.72, 3.516], [7.231, 4.64, 5.878], [0.235, 4.536, 3.986], [6.446, 5.462, 3.819], [4.292, 5.912, 2.513], [5.995, 1.345, 2.956], [3.411, 2.883, 6.035], [1.076, 7.066, 5.119], [3.789, 2.981, 7.619], [1.965, 5.4, 3.451], [3.63, 4.48, 0.449], [0.316, 2.467, 5.507], [4.724, 1.871, 8.343], [3.771, 6.782, 4.721], [0.101, 3.761, 7.784], [2.681, 0.2, 8.125], [0.085, 6.915, 2.954], [4.585, 3.458, 2.896], [6.468, 1.734, 6.466], [2.168, 2.487, 7.164], [1.692, 4.602, 5.925], [2.484, 1.157, 1.52], [5.31, 5.606, 6.936], [6.764, 2.626, 4.149], [5.081, 3.523, 5.75], [7.536, 0.328, 4.678], [1.1, 5.771, 1.084], [3.667, 0.952, 3.456], [0.999, 3.217, 1.811], [8.214, 1.036, 2.514], [5.301, 4.26, 4.086], [4.556, 8.323, 1.561], [3.897, 4.767, 4.908], [3.039, 6.548, 6.606], [6.875, 3.134, 1.692], [4.51, 0.034, 6.654], [4.186, 1.84, 4.932], [7.886, 2.003, 0.129], [2.597, 3.235, 0.255], [6.937, 6.984, 5.834], [3.737, 0.065, 5.184], [7.5, 4.692, 1.81], [6.458, 6.944, 1.735], [2.066, 4.932, 0.121], [6.59, 3.093, 7.534], [5.479, 4.626, 0.798], [2.334, 7.492, 1.98], [2.262, 3.024, 4.02], [4.354, 6.843, 0.307], [7.318, 5.969, 8.1]], "N": [[7.996, 5.014, 7.132], [1.144, 5.511, 4.787], [5.655, 6.502, 3.011], [8.117, 2.214, 1.561], [7.814, 3.518, 4.828], [6.931, 5.798, 5.134], [0.254, 6.602, 0.181], [6.678, 5.551, 0.991], [5.675, 2.247, 5.204], [3.815, 0.956, 0.779], [1.384, 3.896, 3.16], [0.393, 7.874, 4.112], [2.758, 3.895, 5.2], [5.511, 0.86, 7.311], [5.987, 4.207, 6.644], [7.857, 0.518, 8.157], [7.799, 5.378, 3.067], [5.921, 2.75, 2.777], [6.417, 6.82, 7.225], [3.698, 7.017, 1.651], [4.964, 0.4, 2.947], [1.715, 8.317, 0.837], [0.671, 4.288, 0.769], [5.622, 7.705, 0.783], [2.47, 0.362, 2.893], [3.61, 2.427, 3.546], [1.874, 0.96, 7.054], [4.228, 5.873, 5.911], [4.352, 4.496, 1.815], [3.644, 7.551, 7.558], [7.882, 1.246, 5.91], [4.61, 5.441, 8.234], [1.416, 6.377, 2.417], [1.482, 1.84, 4.652], [0.29, 7.341, 6.34], [2.005, 5.547, 7.085], [5.894, 3.078, 0.457], [1.015, 3.296, 6.641], [3.44, 5.706, 3.717], [6.307, 8.019, 5.013], [7.243, 1.29, 3.62], [7.774, 7.835, 1.981], [2.149, 2.51, 1.371], [2.58, 7.412, 5.377]]}}, "run_times": ["melt and quenches on learned NEPs in LAMMPS, and an anneal on PET-MAD-S 1.6, 6 runs (100 atoms): 6,273 to 6,446 s each on 4 vCPUs (AMD EPYC).", "r²SCAN+rVV10 relaxation in VASP, 4 runs (100 atoms): 381 to 1,038 s each on 16 vCPUs (AMD EPYC).", "r²SCAN response to a field in VASP, 3 runs (100 atoms): 416 to 973 s each on 16 vCPUs (AMD EPYC).", "r²SCAN+rVV10 force constants in VASP, 2 runs (100 atoms): 483 to 561 s each on 16 vCPUs (AMD EPYC).", "r²SCAN+rVV10 elastic constants in VASP, 4 runs (100 atoms): 419 to 735 s each on 16 vCPUs (AMD EPYC, Intel Xeon).", "HSE06 levels in VASP, 3 runs (100 atoms): 52 to 63 s each on 16 vCPUs (AMD EPYC, Intel Xeon).", "r²SCAN optical spectrum in VASP, 3 runs (100 atoms): 153 to 284 s each on 16 vCPUs (AMD EPYC, Intel Xeon).", "r²SCAN+rVV10 force constants in VASP, with no result: 760 s on 16 vCPUs (AMD EPYC)."]}